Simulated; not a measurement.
{"material": "amorphous Al₀.₉B₀.₁O₀.₆N₀.₆ on GaN", "family": "amorphous insulators on GaN and silicon carbide", "design": {"channel": "GaN", "host": "Al", "guest": "B", "share": 0.1, "nitrogen": 0.5}, "what": "one cell of amorphous Al₀.₉B₀.₁O₀.₆N₀.₆", "formula": "Al54B6N36O36", "method": "Quenched from the melt with the learned potential PET-MAD, which also gave the vibrations, and relaxed with its cell in r²SCAN (our DFT code). The gap with vibrations is from one snapshot, so its difference from the gap at rest is noisy. A gap is at Γ. It passes over one filled level for every 20 anions, and up to as many empty ones that are spread over fewer than ten atoms. The optical permittivity is from r²SCAN in VASP.", "check_against_measurements": {"summary": "Barriers for holes were compared with 18 photoemission values from three groups, mostly of simple oxides on GaN. A change of insulator within one group's values was 0.63 eV off, against 1.03 eV for predicting no change, but among the metal oxides alone it was hardly better than predicting no change. Barriers for electrons failed the same check (1.6 eV off, no better than no change), and oxynitrides, the interface's own dipole and the other properties are unchecked.", "properties": {"barrier for holes": {"bar": "missed, with an error in a change of 0.63 eV, where 0.5 was allowed and predicting no change gives 1.03", "least_change_taken_as_resolved": "0.65 eV"}}, "failed": {"barrier for electrons": "an error in a change of 1.63 eV, against a bar of 0.50 and 1.60 for predicting no change"}}, "known_limit": "Against 12 measured cases on GaN and SiC, ten of this method's conduction edges were within about 0.8 eV, as often high as low. MgO's was about 3 eV too low, and that of an oxide of Al and Ti 1.5 eV too high. So a change in the barrier for electrons between insulators was no better than predicting none.", "caveats": ["By our own rule, a cell is partly crystallised if its cations' strongest Bragg peak is over half a perfect crystal's. Glassy ones have 0.15 to 0.4 of it, and some lie between.", "The hybrid's gaps of these glasses can miss those of real films by about 2 eV either way. Silica's is 9.9 eV against a measured 8.9 (Afanas'ev and Stesmans, 2000), and MgO's barriers on GaN are 2.3 eV for holes and 0.1 for electrons, against a measured 1.2 and 2.8 (Supardan and colleagues, 2019)."], "quench_ps": 13.8, "partly_crystallised": false, "gap_ev": {"r2scan": 3.365, "hse06": 4.17, "dielectric_dependent_pbe0": 5.242, "dielectric_dependent_pbe0_with_vibrations": 5.063}, "cations": {"Al": {"anions_around": 4.204, "median_bond_angstrom": 1.864}, "B": {"anions_around": 2.833, "median_bond_angstrom": 1.434}}, "largest_force_left_ev_angstrom": 0.048, "structure_from_learned_potential": {"lattice_angstrom": [[11.387, 0.0, 0.0], [0.0, 11.387, 0.0], [0.0, 0.0, 11.387]], "sites_fractional": [["Al", 0.9058, 0.0709, 0.0389], ["Al", 0.4019, 0.6441, 0.6089], ["N", 0.392, 0.4168, 0.7922], ["N", 0.6233, 0.2902, 0.7813], ["O", 0.8783, 0.3563, 0.7228], ["N", 0.7523, 0.8341, 0.3052], ["Al", 0.1841, 0.2036, 0.6899], ["Al", 0.7385, 0.0467, 0.5882], ["Al", 0.6867, 0.1355, 0.8341], ["O", 0.3787, 0.671, 0.7615], ["O", 0.891, 0.7439, 0.7028], ["Al", 0.8918, 0.8857, 0.2305], ["N", 0.3832, 0.211, 0.0506], ["Al", 0.7654, 0.8502, 0.7251], ["N", 0.2475, 0.8997, 0.8984], ["N", 0.7171, 0.4063, 0.5308], ["Al", 0.2799, 0.6343, 0.1256], ["O", 0.7871, 0.6417, 0.4705], ["Al", 0.5495, 0.418, 0.5011], ["N", 0.3206, 0.0086, 0.1535], ["N", 0.2829, 0.5698, 0.975], ["O", 0.0381, 0.9432, 0.7359], ["N", 0.4481, 0.3002, 0.568], ["Al", 0.5454, 0.9011, 0.8821], ["O", 0.9963, 0.7686, 0.2818], ["O", 0.1997, 0.5489, 0.2339], ["N", 0.8078, 0.3598, 0.3059], ["Al", 0.0443, 0.7974, 0.6938], ["Al", 0.2658, 0.1558, 0.1468], ["O", 0.5323, 0.5624, 0.5751], ["B", 0.1834, 0.499, 0.9804], ["Al", 0.9014, 0.5828, 0.7003], ["Al", 0.6906, 0.0597, 0.0509], ["N", 0.7903, 0.1653, 0.9649], ["N", 0.0265, 0.1874, 0.7359], ["Al", 0.4647, 0.2814, 0.728], ["Al", 0.6043, 0.4054, 0.9101], ["Al", 0.7302, 0.3937, 0.6943], ["Al", 0.0272, 0.3641, 0.8086], ["Al", 0.095, 0.9068, 0.883], ["O", 0.0338, 0.9702, 0.2361], ["O", 0.1689, 0.6726, 0.4358], ["Al", 0.7602, 0.2762, 0.439], ["Al", 0.6956, 0.6892, 0.2461], ["O", 0.3743, 0.6239, 0.3623], ["Al", 0.519, 0.8878, 0.6107], ["Al", 0.7497, 0.8038, 0.4641], ["Al", 0.0539, 0.123, 0.2202], ["N", 0.2223, 0.7792, 0.1425], ["Al", 0.9886, 0.6339, 0.9304], ["N", 0.8368, 0.9364, 0.5141], ["Al", 0.1374, 0.8468, 0.2551], ["O", 0.9472, 0.3128, 0.9547], ["O", 0.203, 0.794, 0.6662], ["Al", 0.2979, 0.8813, 0.0478], ["O", 0.4561, 0.8883, 0.7547], ["O", 0.6335, 0.1955, 0.3963], ["O", 0.9985, 0.0184, 0.9318], ["O", 0.9744, 0.551, 0.3482], ["N", 0.7867, 0.0249, 0.7444], ["O", 0.9013, 0.476, 0.1521], ["Al", 0.6545, 0.3987, 0.2435], ["N", 0.7472, 0.3871, 0.9787], ["Al", 0.7575, 0.8034, 0.0102], ["Al", 0.9468, 0.0567, 0.7846], ["Al", 0.2467, 0.5433, 0.3914], ["Al", 0.6106, 0.8929, 0.2193], ["Al", 0.4925, 0.558, 0.2886], ["N", 0.148, 0.3712, 0.6758], ["O", 0.1261, 0.1635, 0.0793], ["Al", 0.3565, 0.9822, 0.3081], ["Al", 0.6743, 0.6259, 0.5897], ["O", 0.4349, 0.6055, 0.1509], ["O", 0.9927, 0.5284, 0.815], ["N", 0.3987, 0.7922, 0.5362], ["O", 0.3193, 0.2072, 0.7849], ["N", 0.6841, 0.8099, 0.8608], ["B", 0.1324, 0.3185, 0.3106], ["Al", 0.065, 0.3042, 0.0554], ["N", 0.5859, 0.0456, 0.1719], ["N", 0.0333, 0.8178, 0.5215], ["O", 0.3004, 0.536, 0.5595], ["B", 0.9087, 0.3828, 0.2339], ["Al", 0.0489, 0.526, 0.202], ["Al", 0.3, 0.4188, 0.6582], ["Al", 0.3139, 0.8196, 0.7793], ["O", 0.8147, 0.1758, 0.5461], ["O", 0.2358, 0.898, 0.3748], ["N", 0.7416, 0.5582, 0.7229], ["B", 0.4774, 0.2899, 0.0786], ["Al", 0.5623, 0.6292, 0.0689], ["O", 0.9169, 0.1555, 0.1666], ["O", 0.4832, 0.3802, 0.003], ["Al", 0.015, 0.684, 0.4206], ["N", 0.8301, 0.6533, 0.9759], ["Al", 0.4048, 0.5596, 0.8688], ["N", 0.8181, 0.9388, 0.0839], ["N", 0.5673, 0.5725, 0.9168], ["Al", 0.5084, 0.1565, 0.4999], ["B", 0.9424, 0.8913, 0.5161], ["N", 0.6704, 0.5441, 0.1701], ["N", 0.534, 0.4208, 0.3449], ["O", 0.9545, 0.342, 0.4961], ["Al", 0.9299, 0.2498, 0.6212], ["N", 0.1687, 0.3747, 0.9494], ["Al", 0.5436, 0.1623, 0.2742], ["O", 0.4529, 0.8863, 0.0084], ["Al", 0.4595, 0.0453, 0.0533], ["Al", 0.2234, 0.8067, 0.5086], ["N", 0.5816, 0.053, 0.9276], ["N", 0.1865, 0.3844, 0.4088], ["Al", 0.3191, 0.3112, 0.9109], ["B", 0.8236, 0.2903, 0.9684], ["O", 0.9799, 0.5519, 0.5651], ["N", 0.4099, 0.1284, 0.3684], ["N", 0.6581, 0.7926, 0.6012], ["N", 0.5771, 0.0361, 0.5783], ["O", 0.4776, 0.8804, 0.3082], ["O", 0.0479, 0.7586, 0.8628], ["O", 0.581, 0.6778, 0.351], ["O", 0.564, 0.2792, 0.1655], ["Al", 0.6991, 0.6447, 0.8548], ["Al", 0.0824, 0.4211, 0.5373], ["N", 0.0401, 0.3558, 0.224], ["Al", 0.4514, 0.7546, 0.3917], ["Al", 0.7878, 0.5188, 0.0585], ["N", 0.635, 0.768, 0.114], ["O", 0.0765, 0.5546, 0.0384], ["Al", 0.8601, 0.4863, 0.4502], ["N", 0.1811, 0.1998, 0.2939], ["Al", 0.2778, 0.2173, 0.4298], ["O", 0.2243, 0.1512, 0.5542]]}, "structure_after_r2scan": {"lattice_angstrom": [[11.172, 0.099, 0.064], [0.099, 11.462, -0.187], [0.064, -0.187, 11.495]], "sites_fractional": [["Al", 0.9069, 0.0717, 0.0446], ["Al", 0.3984, 0.647, 0.6056], ["N", 0.3942, 0.42, 0.7861], ["N", 0.6284, 0.2884, 0.7785], ["O", 0.8836, 0.3548, 0.7187], ["N", 0.7523, 0.837, 0.306], ["Al", 0.1912, 0.2016, 0.6897], ["Al", 0.7332, 0.047, 0.594], ["Al", 0.685, 0.1348, 0.8381], ["O", 0.3825, 0.6728, 0.7601], ["O", 0.8916, 0.7349, 0.6975], ["Al", 0.8899, 0.8921, 0.2302], ["N", 0.3835, 0.2042, 0.0676], ["Al", 0.7649, 0.8484, 0.729], ["N", 0.2457, 0.8968, 0.8999], ["N", 0.7212, 0.4096, 0.5287], ["Al", 0.2782, 0.6333, 0.1263], ["O", 0.7828, 0.6476, 0.4725], ["Al", 0.5525, 0.4215, 0.4981], ["N", 0.3131, 0.0036, 0.1578], ["N", 0.2855, 0.5682, 0.9744], ["O", 0.032, 0.9355, 0.74], ["N", 0.4504, 0.3068, 0.5661], ["Al", 0.5443, 0.9036, 0.8827], ["O", 0.0004, 0.7794, 0.2759], ["O", 0.2004, 0.5492, 0.2347], ["N", 0.8134, 0.3691, 0.3114], ["Al", 0.0417, 0.7922, 0.6914], ["Al", 0.2604, 0.1518, 0.1524], ["O", 0.5338, 0.5676, 0.572], ["B", 0.1855, 0.4986, 0.9791], ["Al", 0.9027, 0.5726, 0.6983], ["Al", 0.6895, 0.0604, 0.0521], ["N", 0.7912, 0.164, 0.9673], ["N", 0.0316, 0.1813, 0.7392], ["Al", 0.4701, 0.2821, 0.723], ["Al", 0.604, 0.4029, 0.9069], ["Al", 0.7326, 0.3917, 0.6894], ["Al", 0.0299, 0.361, 0.8056], ["Al", 0.0908, 0.9006, 0.8845], ["O", 0.0308, 0.979, 0.2358], ["O", 0.1684, 0.6728, 0.4378], ["Al", 0.7754, 0.2767, 0.4426], ["Al", 0.6966, 0.6929, 0.2445], ["O", 0.3748, 0.6254, 0.3655], ["Al", 0.5145, 0.8937, 0.6118], ["Al", 0.7452, 0.8077, 0.464], ["Al", 0.0442, 0.1313, 0.2246], ["N", 0.2207, 0.7785, 0.1385], ["Al", 0.9889, 0.6315, 0.9297], ["N", 0.834, 0.9409, 0.5111], ["Al", 0.1415, 0.8596, 0.2496], ["O", 0.9492, 0.3105, 0.9541], ["O", 0.2018, 0.7881, 0.6664], ["Al", 0.296, 0.8784, 0.0466], ["O", 0.4549, 0.8919, 0.7563], ["O", 0.6409, 0.1997, 0.3938], ["O", 0.999, 0.0182, 0.9347], ["O", 0.9681, 0.5648, 0.3427], ["N", 0.7845, 0.0218, 0.7474], ["O", 0.9013, 0.4732, 0.1498], ["Al", 0.6583, 0.4, 0.2443], ["N", 0.7453, 0.3849, 0.9798], ["Al", 0.7568, 0.8028, 0.0124], ["Al", 0.9473, 0.0562, 0.7903], ["Al", 0.2473, 0.5424, 0.3943], ["Al", 0.6107, 0.8958, 0.2212], ["Al", 0.4962, 0.5604, 0.2885], ["N", 0.1518, 0.3651, 0.6722], ["O", 0.1192, 0.1651, 0.084], ["Al", 0.3566, 0.9861, 0.3101], ["Al", 0.6738, 0.6326, 0.595], ["O", 0.4338, 0.6045, 0.1537], ["O", 0.9959, 0.5253, 0.8131], ["N", 0.3958, 0.7958, 0.5375], ["O", 0.3302, 0.2088, 0.7837], ["N", 0.6844, 0.8073, 0.8638], ["B", 0.1328, 0.3189, 0.3107], ["Al", 0.0694, 0.3063, 0.0518], ["N", 0.5847, 0.0461, 0.174], ["N", 0.0341, 0.8213, 0.5205], ["O", 0.3008, 0.5353, 0.5582], ["B", 0.912, 0.386, 0.2332], ["Al", 0.0488, 0.5274, 0.2005], ["Al", 0.3059, 0.4162, 0.6494], ["Al", 0.3137, 0.819, 0.7783], ["O", 0.8024, 0.1782, 0.5604], ["O", 0.2355, 0.9, 0.3756], ["N", 0.7393, 0.5573, 0.7233], ["B", 0.4785, 0.2827, 0.0778], ["Al", 0.5607, 0.6306, 0.0712], ["O", 0.903, 0.158, 0.1743], ["O", 0.4774, 0.3587, 0.9882], ["Al", 0.0194, 0.6979, 0.4046], ["N", 0.828, 0.6495, 0.9774], ["Al", 0.4053, 0.562, 0.8636], ["N", 0.8178, 0.9397, 0.0851], ["N", 0.5665, 0.5687, 0.9209], ["Al", 0.5116, 0.1609, 0.496], ["B", 0.9418, 0.8967, 0.5165], ["N", 0.669, 0.5453, 0.1723], ["N", 0.5332, 0.423, 0.3436], ["O", 0.9662, 0.3008, 0.4903], ["Al", 0.9335, 0.236, 0.6243], ["N", 0.173, 0.3744, 0.9472], ["Al", 0.546, 0.1704, 0.2727], ["O", 0.4534, 0.8863, 0.0089], ["Al", 0.4564, 0.0434, 0.0598], ["Al", 0.2193, 0.8095, 0.5087], ["N", 0.5794, 0.0545, 0.9315], ["N", 0.1881, 0.3847, 0.4078], ["Al", 0.3285, 0.319, 0.9059], ["B", 0.8238, 0.2879, 0.9695], ["O", 0.9676, 0.5238, 0.5607], ["N", 0.4116, 0.1342, 0.366], ["N", 0.6577, 0.7986, 0.6053], ["N", 0.5705, 0.0397, 0.5769], ["O", 0.4779, 0.883, 0.3122], ["O", 0.0427, 0.7552, 0.8637], ["O", 0.5825, 0.682, 0.3508], ["O", 0.5705, 0.2822, 0.1608], ["Al", 0.699, 0.642, 0.8582], ["Al", 0.0767, 0.4023, 0.535], ["N", 0.044, 0.3589, 0.2231], ["Al", 0.4484, 0.7584, 0.3913], ["Al", 0.7871, 0.5169, 0.0579], ["N", 0.6341, 0.7682, 0.1161], ["O", 0.0761, 0.5547, 0.0387], ["Al", 0.8499, 0.5007, 0.4432], ["N", 0.1758, 0.1983, 0.2977], ["Al", 0.2754, 0.2178, 0.4292], ["O", 0.233, 0.1484, 0.5531]]}, "run_times": ["r²SCAN and HSE06 on the channel's crystal in our DFT code (4 atoms): 11 s on 16 vCPUs (Intel Xeon).", "melt, quench and vibrations of the glass with PET-MAD, 6 runs (132 atoms): 3,416 to 4,299 s each on 4 vCPUs (AMD EPYC).", "r²SCAN relaxation of the glass in our DFT code, 6 runs (132 atoms): 157 to 301 s each on 16 vCPUs (AMD EPYC, Intel Xeon).", "levels of the glass in our DFT code, once with HSE06 and twice with dielectric-dependent PBE0, 6 runs (132 atoms): 135 to 300 s each on 16 vCPUs (AMD EPYC, Intel Xeon).", "melt and quench of the insulator on the channel with PET-MAD, 10 runs (316 atoms): 812 to 3,487 s each on 16 vCPUs (AMD EPYC, Intel Xeon).", "r²SCAN relaxation of the stack in our DFT code, 10 runs (406 atoms): 387 to 1,440 s each on 16 vCPUs (AMD EPYC, Intel Xeon)."]}